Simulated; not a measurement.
{"material": "amorphous W₆₉Y₃₁", "nominal_atomic_percent": {"W": 69.0, "Y": 31.0}, "how_its_cells_were_made": "The learned potential PET-MAD-S 1.6 cooled 6 melts of about 100 atoms (starting temperature 2400 to 3000 K) at 19 to 23 K/ps, with its pressure corrected to DFT's, to 45% of their starting temperature, and then to 300 K in a few ps. VASP, in r²SCAN at one k-point, without spin, then relaxed each glass's atoms and volume at 0 K. So fast a quench leaves more disorder than a real glass has, and the composition may really crystallise or unmix.", "cell": "Number 4 of 6. One cell's values scatter about the glass's.", "atoms_in_the_cell": {"W": 71, "Y": 32}, "structure": {"method": "A learned potential's quench, relaxed in r²SCAN by VASP.", "cubic_cell_side_angstrom": 12.886, "positions_angstrom": {"W": [[3.99, 3.63, 2.47], [7.77, 0.81, 1.04], [3.51, 4.92, 10.1], [4.94, 5.43, 4.63], [10.58, 9.57, 4.22], [11.66, 6.86, 0.83], [3.43, 0.93, 0.45], [1.1, 5.76, 12.65], [5.77, 3.72, 10.75], [12.29, 1.82, 2.63], [9.36, 0.92, 3.31], [7.93, 3.01, 12.31], [2.61, 7.19, 4.73], [4.83, 7.54, 6.64], [11.62, 2.55, 7.32], [9.61, 0.9, 11.56], [1.51, 2.72, 0.61], [7.02, 7.99, 1.77], [1.42, 8.01, 0.98], [2.21, 1.8, 3.07], [10.51, 12.73, 1.01], [5.37, 7.82, 3.95], [12.04, 1.55, 9.91], [10.48, 3.42, 11.58], [6.22, 9.88, 6.09], [11.58, 11.83, 11.24], [11.58, 4.21, 9.27], [4.01, 7.35, 9.23], [9.08, 11.36, 11.94], [5.54, 2.91, 0.36], [3.34, 12.18, 3.03], [9.63, 7.9, 2.47], [0.57, 2.55, 5.16], [5.64, 5.69, 2.0], [3.17, 5.6, 7.17], [3.49, 9.66, 5.32], [11.4, 12.04, 3.41], [11.21, 1.04, 5.33], [11.8, 11.28, 6.05], [9.25, 11.77, 5.28], [2.01, 8.13, 7.13], [12.0, 4.2, 0.84], [0.93, 0.03, 4.61], [7.48, 7.45, 6.19], [12.06, 10.16, 8.47], [12.3, 8.5, 6.39], [3.39, 4.52, 12.85], [0.51, 3.66, 11.15], [4.56, 8.26, 0.89], [11.34, 5.87, 11.4], [9.45, 9.8, 7.04], [8.76, 5.19, 10.62], [5.11, 1.08, 2.29], [3.5, 2.49, 11.09], [0.71, 11.83, 9.72], [0.29, 0.25, 7.3], [2.29, 9.44, 9.52], [1.4, 0.92, 11.41], [2.95, 7.59, 11.68], [3.06, 9.29, 2.55], [9.9, 2.54, 1.23], [5.2, 10.32, 3.41], [2.44, 4.51, 4.69], [0.97, 4.38, 2.63], [3.09, 6.34, 2.17], [7.91, 9.14, 4.32], [1.45, 10.75, 7.1], [12.07, 1.55, 12.69], [4.31, 9.87, 7.9], [9.66, 10.19, 9.65], [10.05, 7.47, 5.63]], "Y": [[9.45, 4.86, 7.03], [2.48, 10.66, 12.34], [6.23, 5.21, 8.08], [11.51, 9.83, 1.13], [6.63, 12.57, 4.39], [8.92, 5.44, 0.83], [7.23, 8.37, 8.84], [0.05, 5.42, 6.47], [3.52, 12.46, 9.58], [8.47, 10.88, 2.1], [4.4, 2.52, 5.27], [9.08, 8.26, 12.03], [0.99, 6.38, 9.42], [5.37, 2.07, 8.35], [12.68, 8.82, 11.22], [12.51, 7.02, 3.54], [6.42, 0.54, 11.22], [8.32, 1.9, 6.06], [8.0, 5.89, 3.99], [3.74, 12.46, 6.14], [7.19, 3.12, 3.0], [7.09, 11.82, 8.15], [5.39, 9.61, 10.93], [8.69, 2.57, 9.25], [5.5, 11.32, 0.73], [5.99, 6.34, 11.85], [0.81, 12.34, 1.36], [10.77, 4.02, 3.91], [0.79, 10.01, 4.03], [1.83, 2.84, 8.22], [10.43, 7.34, 8.78], [10.22, 12.69, 8.32]]}}, "density": {"method": "The volume that VASP's r²SCAN gave after the learned potential's quench.", "known_error": "Against 31 measured amorphous metals it was 3% high on average, and its root-mean-square error in a change was 9%.", "g_per_cm3": 12.3}, "resistivity": {"method": "Calculated by the Kubo–Greenwood formula, in r²SCAN without spin, by our plane-wave PAW DFT code, at 500 eV on a shifted 3×3×3 mesh. The formula's delta function is broadened to a half-width of 0.1 eV at 1/e of its height. The conductivity is averaged over the axes. The structure is VASP's relaxed one, with no thermal motion, so the temperature enters only by the Fermi function. Spin–orbit coupling, localisation beyond the cell, and a real sample's impurities, voids and surfaces are left out.", "known_error": "It narrowly missed our bar on 93 measured amorphous metals with under 40% of Mn, Fe and Co. It was about 10% low on average, and the root-mean-square error of the logarithm was 26% (32% among films), against 53% for one constant. By a split made afterwards, the 71 that are based on transition metals give 21% against 28%, with 83% of clearly different pairs in the right order, where our bar is 85%. All ten that measure over 300 µΩ cm came out at 0.4 to 0.7 of that. Only one of the 93 held nitrogen, and none was a boride or phosphide of an early transition metal.", "at_300_k_microohm_cm": 165.0, "at_other_broadenings_microohm_cm": {"0.05 eV": 166.0, "0.2 eV": 166.0, "0.4 eV": 161.0}, "notes_on_the_results": {"cautions": ["Among the checked alloys that were calculated at 100 to 200 µΩ cm, one constant did as well as this method (22%), so a small difference from another such alloy may not be real."]}}, "density_of_states": {"method": "Our sums over the same levels, in r²SCAN without spin, by our plane-wave PAW DFT code, each broadened by exp(−x²/s²) with s = 0.15 eV, and counting both spins.", "known_error": "It wasn't checked against measurements. A measured Sommerfeld coefficient is larger than the bare one, by the electrons' coupling to vibrations and spins.", "at_the_fermi_level_per_ev_and_atom": 0.87}, "run_times": ["r²SCAN ground state and Kubo–Greenwood sums in our DFT code (103 atoms): 402 s on 16 vCPUs (AMD EPYC)."]}